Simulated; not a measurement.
{"formula": "Na2SnTeO6", "space_group": "P2_1/c", "property": "Seebeck coefficient against doping and temperature", "of": {"carriers": "electrons"}, "method": {"name": "Boltzmann equation at a constant relaxation time, on r²SCAN's bands with spin–orbit coupling", "program": "The DFT code and BoltzTraP2 26.3.1", "known_error": "In our only tests with gaps over 1 eV in r²SCAN, on three oxides and TiCoSb, whose gaps reach 2.2 eV, it fell short of all 14 measured coefficients, typically by a third."}, "notes": ["BoltzTraP2 interpolated the bands from 198 k-points that symmetry leaves distinct, and misses further points near the edges by about 1 meV.", "Each mass is that of one parabolic band with as many electrons and the same conductivity or Seebeck coefficient.", "The values without an axis are for grains of all orientations side by side. In so low a symmetry the axes are the conductivity's principal ones, which are found anew at each doping and temperature.", "While one sign of carrier conducts, the coefficient depends on how the relaxation time changes with energy, and not on its length. The second set of values has scattering in proportion to the density of states, which in doped crystals missed measurements by more, nearly always falling short, and sometimes had the wrong sign.", "The highest power factor is sought among the dopings of 10¹⁷ to 10²¹ per cm³ that give the coefficient the carriers' own sign, and leave the Fermi level within 0.5 eV of the gap.", "Doping only moves the Fermi level in the static crystal's bands, which is crude at 10²¹ per cm³. Phonon drag and polarons are left out, and whether the crystal can be so doped or so heated isn't calculated.", "The remaining notes are on the crystal's structure and ground state.", "A real form can lie above another if it is made at high pressure or temperature. DFT can also misrank two forms, as r²SCAN puts rutile above anatase, and hcp Co above bcc.", "The gap of an oxide of Zn, Cd, In or tetravalent Sn in r²SCAN is often half the real one."], "caution": "Some of these results are doubtful; see the notes after them.", "structure": {"cell": {"a": 5.405, "b": 5.483, "c": 9.41, "beta": 125.07}, "sites": [["Na", "4e", 0.2406, 0.0409, 0.7498], ["Sn", "2a", 0, 0, 0], ["Te", "2d", 0.5, 0, 0.5], ["O", "4e", 0.1664, 0.1966, 0.4547], ["O", "4e", 0.2601, 0.7131, 0.4526], ["O", "4e", 0.3487, 0.0251, 0.2589]], "relaxed_in": "r²SCAN", "starting_structure": "a measured one from the Crystallography Open Database"}, "values": {"net_doping_per_cm3": [1e+18, 1e+19, 1e+20, 1e+21], "seebeck_coefficient_microvolt_per_K": {"300 K": [-401, -210, -68, null], "600 K": [-492, -296, -123, null], "900 K": [-546, -349, -166, null]}, "seebeck_coefficient_with_scattering_by_density_of_states_microvolt_per_K": {"300 K": [-351, -167, -43, null], "600 K": [-442, -248, -86, null], "900 K": [-495, -299, -122, null]}, "seebeck_coefficient_by_axis_microvolt_per_K": {"best conducting": {"300 K": [-401, -210, -68, null], "600 K": [-492, -296, -124, null], "900 K": [-546, -349, -166, null]}, "second": {"300 K": [-400, -210, -67, null], "600 K": [-491, -296, -123, null], "900 K": [-545, -348, -165, null]}, "third": {"300 K": [-401, -210, -67, null], "600 K": [-492, -296, -123, null], "900 K": [-546, -349, -166, null]}}, "conductivity_over_relaxation_time_1e18_per_ohm_m_s": {"300 K": [0.057, 0.57, 5.4, null], "600 K": [0.055, 0.55, 5.3, null], "900 K": [0.054, 0.53, 5.2, null]}, "conductivity_over_relaxation_time_by_axis_1e18_per_ohm_m_s": {"best conducting": {"300 K": [0.062, 0.61, 5.9, null], "600 K": [0.06, 0.6, 5.8, null], "900 K": [0.058, 0.58, 5.7, null]}, "second": {"300 K": [0.058, 0.57, 5.5, null], "600 K": [0.056, 0.56, 5.4, null], "900 K": [0.054, 0.54, 5.3, null]}, "third": {"300 K": [0.051, 0.51, 4.9, null], "600 K": [0.05, 0.5, 4.8, null], "900 K": [0.048, 0.48, 4.7, null]}}, "fermi_level_above_the_conduction_band_bottom_eV": {"300 K": [-0.06, 0.01, 0.15, null], "600 K": [-0.17, -0.04, 0.14, null], "900 K": [-0.3, -0.11, 0.11, null]}, "conductivity_mass_in_electron_masses": {"300 K": [0.5, 0.5, 0.52, null], "600 K": [0.51, 0.51, 0.53, null], "900 K": [0.53, 0.53, 0.54, null]}, "seebeck_mass_in_electron_masses": {"300 K": [0.49, 0.49, 0.5, null], "600 K": [0.49, 0.49, 0.5, null], "900 K": [0.5, 0.5, 0.51, null]}, "highest_power_factor_over_relaxation_time_1e10_W_per_m_K2_s": {"300 K": 2.9, "600 K": 8.1, "900 K": 15}, "doping_at_that_power_factor_per_cm3": {"300 K": 3e+19, "600 K": 9e+19, "900 K": 2e+20}, "seebeck_coefficient_at_that_power_factor_microvolt_per_K": {"300 K": -133, "600 K": -130, "900 K": -132}, "gap_of_these_bands_eV": 2.08}, "ground_state": {"method": "r²SCAN", "program": "dft", "energy_above_hull_meV_per_atom": 43, "magnetic_order": "none"}, "notes_on_the_results": {"notes": ["The bands have a gap of 2.08 eV, against a gap of 2.07 eV without spin–orbit coupling.", "Within 0.3 eV of their bottom, the conduction bands have minima at Γ (one valley).", "A null Seebeck coefficient at one doping is where the Fermi level would lie over 0.5 eV beyond the gap, which wasn't calculated.", "The remaining notes are on the crystal's structure and ground state.", "The crystal lies 43 meV per atom above another structure of this formula, one from our own calculations in space group R3."]}, "run_times": {"this_property": ["r²SCAN+SOC single point with band energies, 3 runs (20 atoms, 36 k-points): from 29 s (bands at 46 k-points) to 53 s (bands at 113 k-points) on 16 vCPUs (AMD EPYC), summing to 2.0 min.", "BoltzTraP2, band interpolation and Boltzmann transport (20 atoms, 16 bands, 198 irreducible k-points): 7 s on 4 vCPUs (AMD EPYC).", "BoltzTraP2, band interpolation and search for valleys (20 atoms, 16 bands, 198 irreducible k-points): 3 s on 4 vCPUs (AMD EPYC).", "Together these used 32 vCPU-minutes."]}}